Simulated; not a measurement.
{"formula": "K3Na2RhF9", "space_group": "C2/m", "property": "relaxed structure and formation energy", "method": {"name": "r²SCAN", "program": "dft", "known_error": "On oxides and halides in our tests, it missed measured formation enthalpies by 0.07 eV per atom and volumes by 1% on average. Its competing phases and elements may have used any of our builds. Put on one zero, their energies agreed within 0.13 meV per atom in nine of ten, but about one magnetic run in fifty ended in another state."}, "notes": ["A learned potential took the relaxation's first steps, and DFT finished it. No distortion of lower symmetry was looked for, except any that an order of spins or orbitals brings, so the crystal may be unstable against one.", "The hull is built from a list of measured and predicted phases of these elements, in the same method. Most of those were relaxed by a learned potential and then loosely by DFT, which in a few left the potential's cell as it was.", "In our tests the cohesive energies of 22 transition metals missed by 0.4 eV per atom on average, and a compound carries its elements' errors in proportion.", "A label such as K1 counts that element's sites, in the structure's order.", "The formation energy is relative to bcc K, bcc Na, fcc Rh and F₂ molecules.", "Our list of phases has no other structure of this formula, so none was compared.", "Its gap is called direct or indirect in the zone of the magnetic cell, which is twice as large as the crystal's primitive cell and folds its bands.", "The calculation leaves out spin–orbit coupling, which is strong on Rh, and can change or remove the moments, and with them the order and any gap.", "r²SCAN can choose the wrong magnetic order, or give one to a crystal that really has none."], "caution": "Some of these results are doubtful; see the notes after them.", "structure": {"cell": {"a": 10.313, "b": 6.016, "c": 7.394, "beta": 90.57}, "sites": [["K", "2a", 0, 0, 0], ["K", "4i", 0.3296, 0, 0.7392], ["Na", "4i", 0.3337, 0, 0.1736], ["Rh", "2c", 0, 0, 0.5], ["F", "2b", 0, 0.5, 0], ["F", "4e", 0.25, 0.25, 0], ["F", "4i", 0.1726, 0, 0.3921], ["F", "8j", 0.0547, 0.2232, 0.6657]], "relaxed_in": "r²SCAN", "before_relaxation": {"source": "a calculated one from the Alexandria database", "space_group": "P-3m1", "cell": {"a": 6.12, "c": 7.574}, "sites": [["K", "1a", 0, 0, 0], ["K", "2d", "1/3", "2/3", 0.2594], ["Na", "2d", "1/3", "2/3", 0.8281], ["Rh", "1b", 0, 0, 0.5], ["F", "3e", 0.5, 0, 0], ["F", "6i", 0.1505, 0.8495, 0.6496]]}}, "values": {"formation_energy_eV_per_atom": -2.613, "energy_above_hull_meV_per_atom": 39, "cohesive_energy_eV_per_atom": 3.82, "band_gap_eV": 0.25, "gap_is_direct": true, "least_direct_gap_eV": 0.25, "density_g_per_cm3": 3.17, "volume_Å3_per_atom": 15.29, "magnetic_order": "antiferromagnetic", "kind_of_order_is_decided_in_this_method": false, "net_moment_μB_per_formula_unit": 0.0, "dimensions_of_bonding": 3, "is_polar": false, "nearest_neighbours_Å": {"Rh–F": 1.9, "Na–F": 2.15, "K–F": 2.59}, "neighbours": {"K1": "12 F (10 at 2.87 to 3.01 and 2 at 3.39 Å) [KF₁₂ cuboctahedron]", "K2": "10 F (3 at 2.59 to 2.60 and 7 at 2.91 to 3.18 Å) [2 more F at 3.64 Å]", "Na": "6 F (3 at 2.15, 1 at 2.33 and 2 at 2.34 Å) [NaF₆ octahedron, angles 85 to 97°]", "Rh": "6 F (4 at 1.90 and 2 at 1.96 Å) [RhF₆ octahedron]", "F1 and F2": "2 Na at 2.15 Å (180° apart) and 4 K (2 at 2.59 to 2.60 and 2 at 2.98 to 3.01 Å)", "F3": "1 Rh at 1.96 Å, 1 Na at 2.33 Å and 4 K (1 at 3.02, 2 at 3.16 and 1 at 3.39 Å)", "F4": "1 Rh at 1.90 Å, 1 Na at 2.34 Å and 3 K (1 at 2.87, 1 at 2.91 and 1 at 3.18 Å)"}, "shortest_distances_of_other_pairs_Å": {"K–Na": 3.21, "K–Rh": 3.7, "K–K": 3.92}, "lowest_mixture_of_other_formulas": [{"formula": "K2RhF6", "space_group": "P-3m1", "share_of_atoms": 0.6, "formation_energy_eV_per_atom": -2.457, "structure_is_from": "the Materials Project"}, {"formula": "NaF", "space_group": "Fm-3m", "share_of_atoms": 0.267, "formation_energy_eV_per_atom": -2.951, "structure_is_from": "the Materials Project"}, {"formula": "KF", "space_group": "Fm-3m", "share_of_atoms": 0.133, "formation_energy_eV_per_atom": -2.929, "structure_is_from": "the Materials Project"}], "energy_above_that_mixture_meV_per_atom": 39}, "notes_on_the_results": {"notes": ["The lowest orders that were compared lie within 1 meV per magnetic atom of each other, so in this method the crystal would order only below about 10 K, if at all, unless other pairs of spins couple more strongly.", "The crystal's relaxation began in space group P-3m1 with 15 atoms in the primitive cell, and didn't keep that symmetry.", "Through its 6 F, Na shares corners with 3 Na (Na–F–Na 180°) and 3 Rh. Through its 6 F, Rh shares corners with 6 Na. That count leaves out K.", "The magnetic order is undecided, since the lowest states are too close to rank with confidence.", "The starting structure's symmetry leaves electrons in a partly filled degenerate level, so strains that split it were tried too, and led to this state.", "Without a U, the gap in r²SCAN of a compound with moments on an open d shell can be several times too narrow."]}, "run_times": {"relaxation_and_ground_state": ["The learned potential PET-MAD, first guess at the structure, which DFT may not use (15 atoms): 10 s on 4 vCPUs (Intel Xeon).", "r²SCAN single point, 3 runs (15 atoms, spin-polarised): from 13 s (48 k-points) to 66 s (144 k-points, light settings) on 4 vCPUs, summing to 1.8 min.", "r²SCAN single point, 2 runs (spin-polarised): 10 s (30 atoms, 72 k-points, light settings) and 42 s (15 atoms, 525 k-points) on 16 vCPUs.", "r²SCAN relaxation, with its SCF unconverged (15 atoms, 240 k-points, spin-polarised): 32 s on 16 vCPUs (AMD EPYC).", "r²SCAN relaxation (15 atoms, 240 k-points, spin-polarised, 5 steps): 3.0 min on 16 vCPUs (Intel Xeon).", "r²SCAN single point (15 atoms, 144 k-points, light settings): 16 s on 4 vCPUs (Intel Xeon).", "r²SCAN single point, 14 runs (spin-polarised): from 5 s (15 atoms, 144 k-points, light settings) to 73 s (30 atoms, 80 k-points) on 16 vCPUs, summing to 4.6 min.", "r²SCAN relaxation, 2 runs (spin-polarised): 44 s (30 atoms, 45 k-points, 9 steps) and 69 s (15 atoms, 90 k-points, 19 steps) on 16 vCPUs (Intel Xeon).", "r²SCAN single point with band energies, 2 runs (30 atoms, 80 k-points, spin-polarised): 63 s (bands at 52 k-points) and 2.1 min (bands at 184 k-points) on 16 vCPUs (Intel Xeon).", "Together these used 3.9 vCPU-hours."]}}